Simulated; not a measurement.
{"formula": "LiBiMnF6", "space_group": "P-31c", "property": "Bader charges", "method": {"name": "r²SCAN+U (U = 1.7 eV on Mn), with Bader's analysis of the density", "program": "our DFT code", "known_error": "In our tests on over 100 crystals, our DFT code's and VASP's mean charges of an element differed by 0.01 e in the median, and by about 0.3 e at most, in perchlorates, where our DFT code's match a calculation with all the electrons."}, "notes": ["A Bader charge is not an oxidation state: in a salt it's usually smaller, and in an alloy it also counts how the atoms share the space.", "Our own script averages the atoms' charges, and gives any maximum of the density on a bond between two like atoms of a non-metal or metalloid to those atoms.", "The values leave out spin–orbit coupling.", "The remaining notes are on the crystal's structure and ground state.", "In our tests on five chlorides and bromides, the gap in r²SCAN with a U was up to 1.5 eV too narrow. We have tested no fluoride, whose gap may be several eV too narrow.", "With spin–orbit coupling a gap in r²SCAN+U is usually too narrow, so it needn't be nearer the real one than the gap without.", "r²SCAN+U can choose the wrong magnetic order, or give one to a crystal that really has none."], "caution": "The crystal's structure or ground state is in some doubt; see the notes after the results.", "values": {"mean_charges_e": {"Li": 0.92, "Bi": 2.28, "Mn": 1.65, "F": -0.81}, "mean_basin_volumes_Å3": {"Li": 2.9, "Bi": 17.6, "Mn": 9.8, "F": 15.1}}, "structure": {"cell": {"a": 5.292, "c": 9.973}, "sites": [["Li", "2c", "1/3", "2/3", 0.25], ["Bi", "2b", 0, 0, 0], ["Mn", "2d", "2/3", "1/3", 0.25], ["F", "12i", 0.011, 0.3532, 0.1358]], "relaxed_in": "r²SCAN+U (U = 1.7 eV on Mn)", "starting_structure": "a calculated one from the Alexandria database"}, "ground_state": {"method": "r²SCAN+U", "program": "our DFT code", "energy_above_hull_meV_per_atom": 33, "magnetic_order": "antiferromagnetic", "kind_of_order_is_decided_in_this_method": false}, "notes_on_the_results": {"notes": ["The remaining notes are on the crystal's structure and ground state.", "The magnetic order is undecided, since the lowest states are too close to rank with confidence.", "The gap depends on the order: in r²SCAN+U and on the same k-points, another state, with a net moment of 5.0 μB per formula unit, has a gap that is 0.25 eV narrower."]}, "run_times": {"this_property": ["Our DFT code, r²SCAN+U single point with Bader charges (18 atoms, 196 k-points, spin-polarised): 36 s on 16 vCPUs (Intel Xeon)."]}}